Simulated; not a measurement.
{"formula": "YNi6Pt6", "space_group": "Immm", "property": "magnetic ground state among collinear orders", "method": {"name": "r²SCAN", "program": "dft", "known_error": "On metals of V to Ni other than oxides and halides in our tests, it told rightly whether a magnet has a net moment or is an antiferromagnet in 82 of 96, made strong magnets' net moments 14% too large on average, and gave moments to 13 of 22 that have no magnetic order. Its competing phases and elements may have used any of our builds. Put on one zero, their energies agreed within 0.13 meV per atom in nine of ten, but about one magnetic run in fifty ended in another state."}, "notes": ["The moments are spins alone, and a site's is that within a sphere whose radius is about 0.4 of its atom's shortest bond.", "A label such as Ni1 counts that element's sites, in the structure's order.", "The values with spin–orbit coupling rest on a further run, with no atom moved and the spins started along c. All the others leave it out.", "Moments that are too large can reverse the polarisation's sign, as they do in iron.", "In our tests r²SCAN made most magnetic metals' net moments too large, a few by over half. A weak moment can be several times too large, and even a large one may not be real."], "caution": "Some of these results are doubtful; see the notes after them.", "structure": {"cell": {"a": 4.922, "b": 8.551, "c": 8.722}, "sites": [["Y", "2a", 0, 0, 0], ["Ni", "4j", 0.5, 0, 0.2365], ["Ni", "8k", 0.25, 0.25, 0.25], ["Pt", "4g", 0, 0.3424, 0], ["Pt", "4h", 0, 0.3029, 0.5], ["Pt", "4i", 0, 0, 0.3425]], "relaxed_in": "r²SCAN", "starting_structure": "a calculated one from the Alexandria database"}, "values": {"magnetic_order": "ferromagnetic", "kind_of_order_is_decided_in_this_method": true, "net_moment_μB_per_formula_unit": 6.31, "magnetisation_T": 0.4, "site_moments_μB": {"Y": -0.04, "Ni1": 1.0, "Ni2": 0.88, "Pt1": 0.19, "Pt2": 0.19, "Pt3": 0.28}, "spin_polarisation_at_fermi_level_percent": -61, "with_spin_orbit": {"sizes_of_spin_moments_μB": {"Ni": {"from": 0.85, "to": 0.96}, "Pt": 0.22}, "net_spin_moment_μB_per_formula_unit": 6.11}, "without_it_on_the_same_k_points": {"sizes_of_spin_moments_μB": {"Ni": {"from": 0.88, "to": 1.0}, "Pt": 0.22}, "net_spin_moment_μB_per_formula_unit": 6.34}, "list_of_orders": [{"order": "parallel spins", "energy_meV_per_magnetic_atom": 0}, {"order": "spins opposed in none of the Ni2–Ni2 pairs at 2.46 Å, none of the Ni1–Ni2 pairs at 2.47 Å and half of the Ni1–Ni1 pairs at 4.13 Å", "energy_meV_per_magnetic_atom": 9.5}, {"order": "spins opposed in none of the Ni2–Ni2 pairs at 2.46 Å, none of the Ni1–Ni2 pairs at 2.47 Å and all of the Ni1–Ni1 pairs at 4.13 Å", "energy_meV_per_magnetic_atom": 18.7}, {"order": "spins opposed in all of the Ni2–Ni2 pairs at 2.46 Å, half of the Ni1–Ni2 pairs at 2.47 Å and all of the Ni1–Ni1 pairs at 4.13 Å", "energy_meV_per_magnetic_atom": 66}]}, "ground_state": {"method": "r²SCAN", "program": "dft", "energy_above_hull_meV_per_atom": 46}, "notes_on_the_results": {"notes": ["By their coarse meshes of k-points, the list's energies can be several meV off.", "The polarisation is averaged over about 0.1 eV, and is negative since it favours the minority spin.", "This is the lowest state found from 12 collinear starts. The list's distances and energies, per Ni, are from rougher runs with fewer k-points, on the structure relaxed from parallel spins. With the two compared states relaxed and with the full k-points, the best other state of short period (spins opposed in none of the Ni2–Ni2 pairs at 2.46 Å, none of Ni1–Ni2 at 2.47 Å and all of Ni1–Ni1 at 4.13 Å) lies 16.3 meV per Ni higher. An order that turns over less often, as with two layers up and two down, or unevenly, as with one spin in four, lies closer to parallel spins, at +9.4 meV per Ni with the full k-points, but isn't counted as the best other state. The list leaves out further states, from +40 up."]}}